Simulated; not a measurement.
{"formula": "Cd4SeS3", "space_group": "Pmn2_1", "property": "point defect", "of": {"defect": "N on S's site", "site": ["S", "2a", 0, 0.8295, 0.1113]}, "method": {"name": "HSE06 supercell at one k-point, with the atoms held where r²SCAN+rVV10 left them after a search in PBEsol, and corrected for its size", "program": "VASP 6.6.1, with our DFT code for the band gap and the permittivities, and pydefect 0.10.1 for the correction"}, "notes": ["Charges from +3 to −1 were calculated, in a supercell of 48 atoms whose images lie 9.9 Å apart. There, at one mean-value k-point, away from Γ, VASP relaxed 19 defect structures with PBEsol, and then, with r²SCAN+rVV10, the best at each charge that the defect held. A relaxation stops, often at its first step in the second functional, once it is predicted to gain under 4 meV more in the first or 8 meV in the second, and that gain is counted. One that runs out of steps may have up to 50 meV left. The size correction (after Kumagai and Oba) uses a static permittivity of 8.8 to 9.4 by axis. Of two sites it is on the one that is lowest at a charge of −1, by 0.02 eV in PBEsol. Its other charges were started only there, and on another site its levels may differ.", "Only the nearest neighbours are listed, so longer bonds may be left out.", "The remaining notes are on the crystal's structure and ground state.", "The gap in r²SCAN+rVV10 is typically 20 to 30% too narrow, by our tests."], "caution": "Some of these results are doubtful; see the notes after them.", "values": {"host_band_gap_eV": 2.04, "stable_charges": null, "transition_levels": [{"charges": "+2/0", "above_valence_band_eV": null, "below_conduction_band_eV": null}, {"charges": "0/-1", "above_valence_band_eV": 0.57, "below_conduction_band_eV": 1.47}]}, "structure": {"cell": {"a": 8.371, "b": 7.25, "c": 6.812}, "sites": [["Cd", "2a", 0, 0.163, 0], ["Cd", "2a", 0, 0.8217, 0.4838], ["Cd", "4b", 0.2439, 0.6624, 0.9828], ["Se", "2a", 0, 0.1649, 0.6116], ["S", "2a", 0, 0.8295, 0.1113], ["S", "4b", 0.2491, 0.3342, 0.1104]], "relaxed_in": "r²SCAN+rVV10", "starting_structure": "a calculated one from the Alexandria database"}, "ground_state": {"method": "r²SCAN+rVV10", "program": "our DFT code", "energy_above_hull_meV_per_atom": 2, "magnetic_order": "none"}, "notes_on_the_results": {"notes": ["VASP then ran HSE06 on five of the defect's structures and on the perfect cell, with the atoms held. Those are the states that were stable in r²SCAN or might become so, and the hybrid hasn't tested any other charge. The valence-band top is the perfect cell's highest level, moved by r²SCAN's step from its k-point to the true top, and the gap of 2.0 eV is HSE06's by our DFT code.", "The study in r²SCAN has these doubts. The closed shell at a charge of +1 came out unstable beside a stable open one, from whose structure it wasn't started. So a lower form or spin of it may have been missed, and its energy and levels aren't settled. The hybrid ran only on its structures, so a level beside a charge of +1 isn't settled here either.", "As the Fermi level rises through the gap, the defect's charge seems to go from +2 to 0, then −1. (+2/0) isn't settled, and came out 0.43 eV above the valence-band top and 1.62 eV below the conduction-band bottom. It takes more than one electron at once, but there the charge +1 lies 0.06 eV higher, so near that a negative U isn't shown. (0/−1) lies 0.57 eV above the valence-band top and 1.47 eV below the conduction-band bottom.", "Counting from the valence-band top, the study from r²SCAN+rVV10's energies, in the same gap, has (+2/0) at 0.15 eV; (0/−1) at 0.61 eV. Not all of that study's levels are settled.", "At a charge of −1, it has 4 Cd at 2.17 Å, where S had 4 Cd at 2.53 Å. At a charge of 0, with one unpaired electron and 66% of the atoms' spin on one N, it has 4 Cd at 2.21 to 2.25 Å, where S had 4 Cd at 2.53 Å. At a charge of +2, with one unpaired electron and 74% of the atoms' spin on one N, it has 1 S at 1.67 Å and 2 Cd at 2.27 Å, where S had 4 Cd at 2.53 Å (of which 2 Cd are now 2.83 to 4.62 Å away), and lies 1.4 Å off the site, and one S atom has moved 1.4 Å towards the defect's site."], "on_the_method": {"known_error": "Only two deep acceptors' levels were checked, which were 0.06 and 0.13 eV deeper than measured."}}, "run_times": {"this_property": ["Our DFT code, r²SCAN single point, 2 runs (16 atoms): 15 s (24 k-points) and 40 s (96 k-points) on 4 vCPUs (AMD EPYC).", "Our DFT code, r²SCAN single point with band energies (16 atoms, 24 k-points, bands at 72 k-points): 18 s on 16 vCPUs (AMD EPYC).", "Our DFT code, r²SCAN single point with band energies (16 atoms, 24 k-points, bands at 5 k-points): 21 s on 4 vCPUs (AMD EPYC).", "Our DFT code, HSE06 single point (16 atoms, 36 k-points): 2.8 min on 16 vCPUs (AMD EPYC).", "Our DFT code, r²SCAN single point with band energies (16 atoms, 54 k-points, bands at 4 k-points): 33 s on 4 vCPUs (Intel Xeon Platinum 8259CL).", "Our DFT code, r²SCAN DFPT Γ-point phonons, permittivity and Born charges with their ground state (16 atoms, 36 k-points, 100-point k-mesh for the density and further k-points of its own for the field's response): 7.2 min on 4 vCPUs (Intel Xeon 6975P-C).", "pydefect, finite-size charge corrections, 27 runs: 2 to 3 s each on 4 vCPUs, summing to 57 s.", "Its runs, timed or not, include those on the perfect crystal, and the semilocal search for the defect's structures."]}}